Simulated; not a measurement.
{"formula": "MgHgSi2As4", "space_group": "I-4", "property": "band gap", "method": {"name": "HSE06, without phonons or spin–orbit coupling, but for the values that name the coupling", "program": "dft", "known_error": "In our tests on 150 semiconductors to which it gave 1 to 4 eV, HSE06 missed the measured gap by 0.3 eV on average, and was up to about 1 eV too narrow in ionic ones."}, "notes": ["The change that spin–orbit coupling makes to the gap is from HSE06 made self-consistent with it.", "In our tests on 16 gaps under 4 eV, HSE06 with the coupling was 0.2 eV narrower than measured on average, and it can be 1 eV narrower in an ionic crystal."], "values": {"band_gap_eV": 1.49, "gap_type": "direct", "valence_top_at": "Γ", "conduction_bottom_at": "Γ", "least_direct_gap_eV": 1.49, "band_gap_with_spin_orbit_eV": 1.42, "least_direct_gap_with_spin_orbit_eV": 1.42}, "structure": {"cell": {"a": 5.9, "c": 10.879}, "sites": [["Mg", "2a", 0, 0, 0], ["Hg", "2c", 0, 0.5, 0.25], ["Si", "2b", 0, 0, 0.5], ["Si", "2d", 0, 0.5, 0.75], ["As", "8g", 0.2116, 0.2543, 0.6225]], "relaxed_in": "r²SCAN", "starting_structure": "a calculated one from the Open Quantum Materials Database"}, "ground_state": {"method": "r²SCAN", "program": "dft", "energy_above_hull_meV_per_atom": 17, "band_gap_eV": 1.14, "band_gap_with_spin_orbit_eV": 1.08, "magnetic_order": "none"}, "run_times": {"this_property": ["HSE06 single point with band energies (8 atoms, 75 k-points, bands at 3 k-points): 39 s on 16 vCPUs (AMD EPYC).", "HSE06 single point (8 atoms, 16 k-points): 7 s on 16 vCPUs (AMD EPYC).", "HSE06+SOC single point (8 atoms, 16 k-points): 36 s on 16 vCPUs (AMD EPYC).", "Together these used 22 vCPU-minutes."]}}